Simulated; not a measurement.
{"formula": "Pt3Ga", "space_group": "I4/mcm", "property": "electron–phonon coupling and superconductivity", "method": {"name": "An attempt at harmonic phonons and their coupling to the electrons by linear response in r²SCAN, without spin–orbit coupling", "program": "dft", "known_error": "In our tests, several metals that have been made had an imaginary phonon in PBEsol, and of the 48 that didn't, three had one in r²SCAN."}, "notes": ["The remaining notes are on the crystal's structure and ground state.", "A measured crystal that otherwise matches it is reported with a distortion to a lower symmetry, which the calculated one lacks."], "structure": {"cell": {"a": 5.495, "c": 7.935}, "sites": [["Pt", "4a", 0, 0, 0.25], ["Pt", "8h", 0.2063, 0.7063, 0], ["Ga", "4b", 0, 0.5, 0.25]], "relaxed_in": "r²SCAN", "starting_structure": "a calculated one from the Materials Project"}, "values": {"electron_phonon_coupling_lambda": null, "superconducting_temperature_K": null}, "ground_state": {"method": "r²SCAN", "program": "dft", "energy_above_hull_meV_per_atom": 0, "magnetic_order": "none"}, "notes_on_the_results": {"notes": ["No value is given. In r²SCAN it has an imaginary harmonic phonon, of 3.9i meV at q = (0, 0, 1) in the reciprocal axes of the cell that is given. The crystal may distort, or be held by its atoms' own motion, or the functional may be wrong. A mode this small can also come from too few k-points. In that phonon, Pt has 81% of the atoms' mean square displacement and Ga 19%. That displacement is 79% in the plane of a and b and 21% along c. Of the mean square motion between Pt and its nearest neighbours (Ga and Pt), 1% is along the bonds and the rest across them. Spin–orbit coupling is left out, which may matter with Pt."]}, "run_times": {"this_property": ["r²SCAN single point, 2 runs (8 atoms): 5 s (75 k-points) and 10 s (9×9×9 k-mesh) on 4 vCPUs (AMD EPYC).", "r²SCAN relaxation (8 atoms, 7×7×7 k-mesh, 3 steps): 10 s on 4 vCPUs (AMD EPYC).", "r²SCAN DFPT electron–phonon coupling with its ground state, Boltzmann resistivity and Eliashberg equations, stopped early after an imaginary phonon (8 atoms, 128 k-points, 16-point q-mesh): 76 s on 60 vCPUs (Intel Xeon).", "Together these used 78 vCPU-minutes."]}}